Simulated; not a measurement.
{"formula": "Hf4BN3", "space_group": "Pm-3m", "property": "Bader charges", "method": {"name": "r²SCAN, with Bader's analysis of the density", "program": "our DFT code", "known_error": "In our tests on over 100 crystals, our DFT code's and VASP's mean charges of an element differed by 0.01 e in the median, and by about 0.3 e at most, in perchlorates, where our DFT code's match a calculation with all the electrons."}, "notes": ["Sites are numbered by element in the order of the structure's list, and are given only where an element's atoms differ by 0.05 e or more.", "A Bader charge is not an oxidation state: in a salt it's usually smaller, and in an alloy it also counts how the atoms share the space.", "Our own script averages the atoms' charges, and gives any maximum of the density on a bond between two like atoms of a non-metal or metalloid to those atoms.", "Electrons between the atoms, as in an electride, count as an atom's unless the density has a maximum there.", "The values leave out spin–orbit coupling."], "values": {"mean_charges_e": {"Hf": 1.98, "B": -2.0, "N": -1.97}, "charges_of_unlike_sites_e": {"Hf1": 2.13, "Hf2": 1.92}, "mean_basin_volumes_Å3": {"Hf": 11.4, "B": 14.0, "N": 12.4}}, "structure": {"cell": {"a": 4.592}, "sites": [["Hf", "1a", 0, 0, 0], ["Hf", "3c", 0, 0.5, 0.5], ["B", "1b", 0.5, 0.5, 0.5], ["N", "3d", 0.5, 0, 0]], "relaxed_in": "r²SCAN", "starting_structure": "a calculated one, made by putting other elements into a structure from the Materials Project or the Crystallography Open Database and relaxing it with the learned potential PET-OMat"}, "ground_state": {"method": "r²SCAN", "program": "our DFT code", "energy_above_hull_meV_per_atom": 0, "magnetic_order": "none"}, "run_times": {"this_property": ["Our DFT code, r²SCAN single point with Bader charges (8 atoms, 11×11×11 k-mesh): 11 s on 4 vCPUs (AMD EPYC)."]}}